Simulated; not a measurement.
{"formula": "CuZn2", "space_group": "Pnma", "property": "orbital make-up of the electronic states", "method": {"name": "r²SCAN, with Löwdin's projections of the states", "program": "our DFT code", "known_error": "In our tests on 61 crystals, our DFT code and VASP agreed within 0.05 eV on a centre and 1 point on a share nine times in ten, but another choice of orbitals often changes a share by 10 to 60% of itself, and typically moves a centre by 0.1 eV, or by 0.3 for an early metal's d and 0.7 for a metal's p."}, "notes": ["Our DFT code projects the states on free atoms' orbitals, made orthogonal by Löwdin's method, and our own script averages over energy, so counts and shares are approximate.", "A shell's centre is the mean energy of the middle 80% of its filled states, over all its element's atoms, and its marks are the means around their 10% and 90% points. Its count includes its share of the bonds, so a formally empty shell has one too.", "In our tests against measurement (in arXiv:1505.05245 and arXiv:2007.11150), r²SCAN put the d states of Zn and Cd 1.6 to 3.2 eV too high.", "Energies are from the Fermi level, and states are counted down to −12 eV, or −17 for Zn 3d. A shell may have gaps between its marks, so its centre is a mean and needn't be a level. Weight in a distant band can pull a mark far out, and the centre too.", "Densities of states are of both spins, and are converged to about 5%, except beside narrow peaks and in dips. Those at the Fermi level are averaged over about 0.1 eV, so beside a steep edge they take in its tail."], "caution": "Some of these results are doubtful; see the notes after them.", "values": {"filled_shells": {"Cu 3d": {"electrons_per_atom": 9.8, "centre_eV": -3.41, "lower_mark_eV": -4.5, "upper_mark_eV": -2.6}, "Zn 3d": {"electrons_per_atom": 10.0, "centre_eV": -7.86, "lower_mark_eV": -8.5, "upper_mark_eV": -7.2}}, "states_at_the_fermi_level_per_eV_per_atom": 0.22, "mean_states_per_eV_per_atom_in_ranges_from_the_fermi_level": {"−1.5 to 0 eV": 0.28, "−0.3 to 0 eV": 0.26, "0 to 0.3 eV": 0.23, "0 to 1.5 eV": 0.19}, "shares_at_the_fermi_level_percent": {"Cu 3d": 10, "Zn 3d": 2, "the rest": 88}, "states_at_the_fermi_level_per_eV_per_atom_of_its_element": {"Cu 3d": 0.069, "Zn 3d": 0.006}}, "structure": {"cell": {"a": 4.6, "b": 4.239, "c": 7.936}, "sites": [["Cu", "4c", 0.1731, 0.25, 0.1662], ["Zn", "4c", 0.1528, 0.25, 0.8316], ["Zn", "4c", 0.1683, 0.25, 0.4927]], "relaxed_in": "r²SCAN", "starting_structure": "a calculated one from the Alexandria database"}, "ground_state": {"method": "r²SCAN", "program": "our DFT code", "energy_above_hull_meV_per_atom": 23, "magnetic_order": "none"}, "notes_on_the_results": {"notes": ["Within 1.5 eV of the Fermi level the density of states, per eV and atom and averaged over about 0.1 eV, is highest (0.30) at −1.15 eV. Within 1.5 eV of the Fermi level it is lowest (0.15) at the upper end of that range.", "The rest of the states lies in shells that aren't named, such as most elements' outer s, or in no orbital, as between the atoms. At the Fermi level it is so large that the named shells are a poor description. Most metals' empty p shells aren't projected on, so their neighbours' counts and shares take in part of that weight.", "The remaining notes are on the crystal's structure and ground state.", "Learned potentials relaxed some other structures of this formula and put them higher, and DFT didn't calculate them, so one may still be lower."]}, "run_times": {"this_property": ["Our DFT code, r²SCAN single point with density of states (12 atoms, 360 k-points, 2,016-point k-mesh for the density of states): 40 s on 16 vCPUs (Intel Xeon)."]}}